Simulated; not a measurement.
{"formula": "Rb2NaInAs2", "space_group": "Ibam", "property": "band gap", "method": {"name": "HSE06, without phonons or spin–orbit coupling, but for the values that name the coupling", "program": "dft", "known_error": "In our tests on 150 semiconductors to which it gave 1 to 4 eV, HSE06 missed the measured gap by 0.3 eV on average, and was up to about 1 eV too narrow in ionic ones."}, "notes": ["In our tests on 16 gaps under 4 eV, HSE06 with the coupling was 0.2 eV narrower than measured on average, and it can be 1 eV narrower in an ionic crystal.", "Coordinates of k are in the reciprocal axes of the conventional cell."], "values": {"band_gap_eV": 1.35, "gap_type": "indirect", "valence_top_at": "zone-boundary point k = (0, 1, 0)", "conduction_bottom_at": "Γ", "least_direct_gap_eV": 1.4, "least_direct_gap_at": "Γ", "band_gap_with_spin_orbit_eV": 1.3}, "structure": {"cell": {"a": 6.847, "b": 15.726, "c": 6.816}, "sites": [["Rb", "8j", 0.2345, 0.1748, 0], ["Na", "4a", 0, 0, 0.25], ["In", "4b", 0.5, 0, 0.25], ["As", "8j", 0.2178, 0.4034, 0]], "relaxed_in": "r²SCAN+rVV10", "starting_structure": "a calculated one, made by putting other elements into a structure from the Materials Project or the Crystallography Open Database and relaxing it with the learned potential PET-OMat"}, "ground_state": {"method": "r²SCAN+rVV10", "program": "dft", "energy_above_hull_meV_per_atom": 0, "band_gap_eV": 1.09, "magnetic_order": "none"}, "notes_on_the_results": {"notes": ["The gap with spin–orbit coupling is HSE06's, less the 0.05 eV that the coupling takes from the gap in r²SCAN on this structure."]}, "run_times": {"this_property": ["HSE06 single point with band energies (12 atoms, 48 k-points, bands at 4 k-points): 38 s on 16 vCPUs (Intel Xeon).", "r²SCAN single point, 2 runs (12 atoms): 14 s (32 k-points) and 16 s (120 k-points) on 4 vCPUs (Intel Xeon).", "r²SCAN single point with band energies (12 atoms, 32 k-points, bands at 60 k-points): 13 s on 16 vCPUs (Intel Xeon).", "r²SCAN single point with band energies (12 atoms, 32 k-points, bands at 16 k-points): 18 s on 4 vCPUs (Intel Xeon).", "r²SCAN+SOC single point with band energies (12 atoms, 32 k-points, with a search for the band edges over many further k-points): 24 s on 16 vCPUs (Intel Xeon).", "Together these used 23 vCPU-minutes.", "Of these, the runs added for a study of the band edges with spin–orbit coupling (methods run: r²SCAN, r²SCAN+SOC) used 13 vCPU-minutes.", "A calculation may also rest on runs that weren't added for it."]}}